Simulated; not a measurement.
{"formula": "TiPd14Sn", "space_group": "P4/mmm", "property": "electric field gradients and quadrupole couplings", "method": {"name": "r²SCAN", "program": "our DFT code", "known_error": "In our tests on 74 crystals, 83 quadrupole couplings of various elements lay typically 10% from the measured ones, and within 25% four times in five, though small ones can be far off."}, "notes": ["The gradients are for atoms at rest. Vzz is the tensor's principal value of largest size. A coupling is the size of eQVzz/h, for the isotope's tabulated quadrupole moment Q (Stone, IAEA, INDC(NDS)-0833, 2021). A site's number counts its element's sites in the structure's order.", "Spin–orbit coupling is left out, which can move the gradients at and beside Sn. In our tests it moved some heavy elements' by next to nothing, and Bi's in Bi₂Se₃ by over half."], "caution": "Some of these results are doubtful; see the notes after them.", "structure": {"cell": {"a": 5.591, "c": 7.761}, "sites": [["Ti", "1a", 0, 0, 0], ["Pd", "1b", 0, 0, 0.5], ["Pd", "1d", 0.5, 0.5, 0.5], ["Pd", "2e", 0, 0.5, 0.5], ["Pd", "2f", 0, 0.5, 0], ["Pd", "8r", 0.2462, 0.2462, 0.2461], ["Sn", "1c", 0.5, 0.5, 0]], "relaxed_in": "r²SCAN", "starting_structure": "a calculated one from the Alexandria database"}, "values": {"sites": {"Ti": {"Vzz_1e21_V_per_m2": -1.62, "asymmetry": 0.0, "Vzz_axis": "along c", "isotope": "49Ti", "quadrupole_coupling_size_MHz": 9.68, "highest_NQR_line_MHz": 2.07}, "Pd1": {"Vzz_1e21_V_per_m2": -2.1, "asymmetry": 0.0, "isotope": "105Pd", "quadrupole_coupling_size_MHz": 33.5, "highest_NQR_line_MHz": 10.1}, "Pd2": {"Vzz_1e21_V_per_m2": -4.21, "asymmetry": 0.0, "isotope": "105Pd", "quadrupole_coupling_size_MHz": 67.2, "highest_NQR_line_MHz": 20.2}, "Pd3": {"Vzz_1e21_V_per_m2": -1.11, "asymmetry": 0.85, "isotope": "105Pd", "quadrupole_coupling_size_MHz": 17.7, "highest_NQR_line_MHz": 4.81}, "Pd4": {"Vzz_1e21_V_per_m2": -6.21, "asymmetry": 0.77, "isotope": "105Pd", "quadrupole_coupling_size_MHz": 99.1, "highest_NQR_line_MHz": 27.2}, "Pd5": {"Vzz_1e21_V_per_m2": 3.87, "asymmetry": 0.99, "isotope": "105Pd", "quadrupole_coupling_size_MHz": 61.7, "highest_NQR_line_MHz": 16.4}, "Sn": {"Vzz_1e21_V_per_m2": -2.04, "asymmetry": 0.0}}}, "ground_state": {"method": "r²SCAN", "program": "our DFT code", "energy_above_hull_meV_per_atom": 35, "magnetic_order": "none"}, "notes_on_the_results": {"notes": ["The gradient at Pd1, Pd2, Pd3, Pd4 and Pd5 is what is left of large parts that cancel. In our repeats of gradients over 0.3 × 10²¹ V/m² that passed our other checks, our DFT code's and VASP's sizes differed by over a quarter at 3 of 36 sites of Pd and 12 of 55 of Pt.", "At Pd1, Pd2, Pd3, Pd4, Pd5 and Sn, a coarser mesh of k-points may change the gradient by up to a quarter, or by 0.04 × 10²¹ V/m² where it is small.", "Where the asymmetry is near 1, Vzz's sign and axis say little."]}, "run_times": {"this_property": ["Our DFT code, r²SCAN single point with electric field gradients (16 atoms, 768 k-points): 33 s on 16 vCPUs (Intel Xeon).", "Our DFT code, r²SCAN single point with electric field gradients (16 atoms, 392 k-points): 69 s on 4 vCPUs (Intel Xeon).", "Together these used 13 vCPU-minutes."]}}